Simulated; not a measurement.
{"formula": "CaFe5P3", "space_group": "Cmcm", "property": "magnetic ground state among collinear orders", "method": {"name": "r²SCAN", "program": "dft", "known_error": "On metals of V to Ni other than oxides and halides in our tests, it told rightly whether a magnet has a net moment or is an antiferromagnet in 82 of 96, made strong magnets' net moments 14% too large on average, and gave moments to 13 of 22 that have no magnetic order. Its competing phases and elements may have used any of our builds. Put on one zero, their energies agreed within 0.13 meV per atom in nine of ten, but about one magnetic run in fifty ended in another state."}, "notes": ["The moments are spins alone, and a site's is that within a sphere whose radius is about 0.4 of its atom's shortest bond.", "A label such as Fe1 counts that element's sites, in the structure's order.", "r²SCAN puts the magnetic metals Cr, Fe and Co too low in energy beside many of their compounds, so one that has been made can seem unstable, most of all where that element is among its competing phases.", "Plain r²SCAN's moments in the antiferromagnetic metals that we tested were about right where the measured ones are large, but 1 to 2 μB too high where those are about 2 μB or less. Plain r²SCAN also gives moments, small or large, to many metals that have no magnetic order."], "caution": "Some of these results are doubtful; see the notes after them.", "values": {"magnetic_order": "antiferromagnetic", "kind_of_order_is_decided_in_this_method": true, "net_moment_μB_per_formula_unit": 0.0, "site_moments_μB": {"Fe1": [2.62, -2.62], "Fe2": [2.24, -2.24], "Fe3": [2.38, -2.38]}, "list_of_orders": [{"order": "parallel spins", "energy_meV_per_magnetic_atom": 0}, {"order": "spins opposed in none of the Fe1–Fe2 pairs at 2.42 Å, none of the Fe3–Fe3 pairs at 2.47 Å, none of the Fe1–Fe3 pairs at 2.54 Å, all of the Fe2–Fe2 pairs at 2.64 Å and all of the Fe2–Fe3 pairs at 3.81 Å", "energy_meV_per_magnetic_atom": 6.9}, {"order": "the ground state's order (spins opposed in none of the Fe1–Fe2 pairs at 2.42 Å, none of the Fe3–Fe3 pairs at 2.47 Å, half of the Fe1–Fe3 pairs at 2.54 Å, half of the Fe2–Fe2 pairs at 2.64 Å and all of the Fe2–Fe3 pairs at 3.81 Å)", "energy_meV_per_magnetic_atom": 26}, {"order": "spins opposed in all of the Fe1–Fe2 pairs at 2.42 Å, none of the Fe3–Fe3 pairs at 2.47 Å, all of the Fe1–Fe3 pairs at 2.54 Å, none of the Fe2–Fe2 pairs at 2.64 Å and none of the Fe2–Fe3 pairs at 3.81 Å", "energy_meV_per_magnetic_atom": 87}]}, "structure": {"cell": {"a": 3.697, "b": 11.995, "c": 11.292}, "sites": [["Ca", "4c", 0, 0.1633, 0.25], ["Fe", "4a", 0, 0, 0], ["Fe", "8f", 0, 0.1928, 0.5563], ["Fe", "8f", 0, 0.443, 0.1444], ["P", "4c", 0, 0.8776, 0.25], ["P", "8f", 0, 0.3792, 0.5511]], "relaxed_in": "r²SCAN", "starting_structure": "a calculated one from the Alexandria database"}, "ground_state": {"method": "r²SCAN", "program": "dft", "energy_above_hull_meV_per_atom": 42}, "notes_on_the_results": {"notes": ["By their coarse meshes of k-points, the list's energies can be several meV off.", "Spins are parallel out to 2.40 Å, and opposed in half of the Fe1–Fe3 pairs at 2.56 Å and in half of the Fe2–Fe2 pairs at 2.63 Å.", "This is the lowest state found from 30 collinear starts. The list's distances and energies, per Fe, are from rougher runs with fewer k-points, on the structure relaxed from parallel spins. With the two compared states relaxed and with the full k-points, this state lies 4.7 meV per Fe below parallel spins. The list leaves out further states, from +27 up.", "In its magnetic order, a distortion strains the crystal by up to 0.5% and shifts atoms by up to 0.09 Å, which is averaged out in the structure that is given."]}}